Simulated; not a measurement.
{"formula": "C4H12N2O13Sr2", "space_group": "P-1", "property": "relaxed structure and formation energy", "method": {"name": "r²SCAN+rVV10", "program": "dft", "known_error": "On molecular and organic crystals with hydrogen in our tests, none with a Hubbard U, it put 14 formation energies 0.1 eV per atom below their measured enthalpies, and made volumes 5% too small, on average. Its competing phases and elements may have used any of our builds. Put on one zero, their energies agreed within 0.13 meV per atom in nine of ten, but about one magnetic run in fifty ended in another state."}, "notes": ["The hull is built from a list of measured and predicted phases of these elements, in the same method. Most of those were relaxed by a learned potential and then loosely by DFT, which in a few left the potential's cell as it was.", "The formation energy leaves out zero-point energy, which matters with so much hydrogen.", "An organic compound can lie far above the hull and still keep, since its bonds change only over high barriers.", "The groups are judged by their atoms' distances, and leave out bonds to metals.", "A label such as Sr1 counts that element's sites, in the structure's order.", "The formation energy is relative to fcc Sr (ferromagnetic in r²SCAN+rVV10, unlike the real metal; the moments lower that metal by about 8 meV per Sr atom), graphite, O₂ molecules, N₂ molecules and H₂ molecules.", "Our list of phases has no other structure of this formula, so none was compared.", "The gap in r²SCAN+rVV10 is typically 20 to 30% too narrow, by our tests."], "caution": "Some of these results are doubtful; see the notes after them.", "structure": {"cell": {"a": 7.407, "b": 7.914, "c": 12.405, "alpha": 107.38, "beta": 93.18, "gamma": 88.19}, "sites": [["Sr", "2i", 0.0181, 0.0631, 0.1749], ["Sr", "2i", 0.4544, 0.8554, 0.3282], ["C", "2i", 0.0709, 0.2665, 0.5251], ["C", "2i", 0.1752, 0.1036, 0.4622], ["C", "2i", 0.3271, 0.8742, 0.039], ["C", "2i", 0.4774, 0.7651, 0.9736], ["O", "2i", 0.0644, 0.3574, 0.1231], ["O", "2i", 0.0547, 0.2752, 0.8909], ["O", "2i", 0.1334, 0.0258, 0.3591], ["O", "2i", 0.1987, 0.9322, 0.9876], ["O", "2i", 0.2093, 0.3676, 0.2804], ["O", "2i", 0.2256, 0.5873, 0.2093], ["O", "2i", 0.2313, 0.709, 0.7086], ["O", "2i", 0.2874, 0.9889, 0.7496], ["O", "2i", 0.3056, 0.0488, 0.5135], ["O", "2i", 0.3303, 0.903, 0.145], ["O", "2i", 0.3289, 0.3855, 0.7806], ["O", "2i", 0.4468, 0.6145, 0.4232], ["O", "2i", 0.4732, 0.7975, 0.6496], ["N", "2i", 0.1682, 0.4388, 0.2051], ["N", "2i", 0.3315, 0.8301, 0.7021], ["H", "2i", 0.0559, 0.67, 0.1314], ["H", "2i", 0.0409, 0.7029, 0.527], ["H", "2i", 0.0208, 0.2461, 0.6013], ["H", "2i", 0.1633, 0.3781, 0.5521], ["H", "2i", 0.0676, 0.3229, 0.9729], ["H", "2i", 0.2274, 0.3591, 0.8195], ["H", "2i", 0.2949, 0.4867, 0.7549], ["H", "2i", 0.37, 0.5134, 0.389], ["H", "2i", 0.442, 0.6438, 0.5048], ["H", "2i", 0.4398, 0.6256, 0.9485], ["H", "2i", 0.4975, 0.8003, 0.8966], ["H", "2i", 0.3982, 0.2186, 0.9736]], "relaxed_in": "r²SCAN+rVV10", "before_relaxation": {"source": "a measured one from the Crystallography Open Database", "space_group": "P-1", "cell": {"a": 7.589, "b": 7.936, "c": 12.793, "alpha": 104.43, "beta": 95.66, "gamma": 90.26}, "sites": [["Sr", "2i", 0.0164, 0.0687, 0.1721], ["Sr", "2i", 0.4538, 0.8662, 0.3319], ["C", "2i", 0.0755, 0.2492, 0.5051], ["C", "2i", 0.1864, 0.1028, 0.4516], ["C", "2i", 0.3095, 0.8826, 0.0504], ["C", "2i", 0.4398, 0.7595, 0.9933], ["O", "2i", 0.075, 0.3653, 0.1167], ["O", "2i", 0.0771, 0.2647, 0.8865], ["O", "2i", 0.1446, 0.0284, 0.3522], ["O", "2i", 0.1897, 0.9429, 0.9971], ["O", "2i", 0.214, 0.3659, 0.2696], ["O", "2i", 0.2177, 0.5986, 0.2104], ["O", "2i", 0.2212, 0.7057, 0.7232], ["O", "2i", 0.281, 0.9789, 0.7442], ["O", "2i", 0.3156, 0.0563, 0.5043], ["O", "2i", 0.3237, 0.9208, 0.1522], ["O", "2i", 0.3449, 0.3691, 0.7645], ["O", "2i", 0.4169, 0.6254, 0.4283], ["O", "2i", 0.4482, 0.7894, 0.6545], ["N", "2i", 0.172, 0.4433, 0.1992], ["N", "2i", 0.3184, 0.8224, 0.7066], ["H", "2i", 0.009, 0.672, 0.126], ["H", "2i", 0.015, 0.797, 0.483], ["H", "2i", 0.094, 0.296, 0.569], ["H", "2i", 0.094, 0.333, 0.484], ["H", "2i", 0.105, 0.302, 0.9508], ["H", "2i", 0.267, 0.357, 0.803], ["H", "2i", 0.307, 0.457, 0.744], ["H", "2i", 0.369, 0.543, 0.403], ["H", "2i", 0.406, 0.64, 0.486], ["H", "2i", 0.407, 0.652, 0.99], ["H", "2i", 0.44, 0.751, 0.925], ["H", "2i", 0.46, 0.187, 0.993]]}}, "values": {"formation_energy_eV_per_atom": -1.107, "energy_above_hull_meV_per_atom": 336, "cohesive_energy_eV_per_atom": 4.42, "band_gap_eV": 3.55, "gap_is_direct": true, "least_direct_gap_eV": 3.55, "density_g_per_cm3": 2.26, "volume_Å3_per_atom": 10.5, "magnetic_order": "none", "covalent_groups_of_non_metals_per_formula_unit": {"C2H3O2": 2, "NO3": 2, "H2O": 3}, "dimensions_of_bonding": 3, "is_polar": false, "nearest_neighbours_Å": {"O–H": 0.97, "C–H": 1.09, "O–N": 1.25, "C–O": 1.26, "Sr–O": 2.49}, "neighbours": {"Sr1 and Sr2": "9 O at 2.49 to 2.77 Å", "C1 and C4": "3 H at 1.09 Å and 1 C at 1.50 to 1.51 Å", "C2 and C3": "2 O at 1.26 to 1.27 Å (121° apart) and 1 C at 1.50 to 1.51 Å", "O1, O5, O6, O7 and O13": "1 N at 1.25 to 1.26 Å and 1 Sr at 2.63 to 2.77 Å", "O2, O11 and O12": "2 H at 0.97 to 0.98 Å (106 to 108° apart) and 1 Sr at 2.53 to 2.62 Å", "O3, O4, O9 and O10": "1 C at 1.26 to 1.27 Å and 2 Sr at 2.49 to 2.68 Å", "O8": "1 N at 1.26 Å and 2 Sr at 2.59 and 2.68 Å", "N1 and N2": "3 O at 1.25 to 1.26 Å", "H1, H5, H6, H8 and H9": "1 O at 0.97 to 0.98 Å, facing 1 O at 1.77 to 1.88 Å (O–H···O 152 to 171°)", "H2, H3, H4, H10, H11 and H12": "1 C at 1.09 Å", "H7": "1 O at 0.97 Å, facing 1 O at 2.04 Å (O–H···O 177°)"}, "shortest_distances_of_other_pairs_Å": {"Sr–C": 3.0, "Sr–N": 3.05}, "lowest_mixture_of_other_formulas": [{"formula": "NH4HCO3", "space_group": "Pccn", "share_of_atoms": 0.606, "formation_energy_eV_per_atom": -0.965, "structure_is_from": "the Materials Project"}, {"formula": "SrCO3", "space_group": "Pnma", "share_of_atoms": 0.303, "formation_energy_eV_per_atom": -2.512, "structure_is_from": "the Materials Project"}, {"formula": "H2O", "space_group": "R-3", "share_of_atoms": 0.091, "formation_energy_eV_per_atom": -1.067, "structure_is_from": "the Materials Project"}], "energy_above_that_mixture_meV_per_atom": 336}, "measured": ["The calculation began from the structure of COD 2006345 (Lengauer and Giester, Acta Crystallographica C, 1997, doi:10.1107/S0108270197002990)."], "notes_on_the_results": {"notes": ["DFT reaches this structure both by itself and after a learned potential has taken the relaxation's first steps. No distortion of lower symmetry was looked for, except any that an order of spins or orbitals brings, so the crystal may be unstable against one.", "Its volume ends 7% smaller than in the measured structure from which it began.", "Through its 9 O, Sr1 shares edges with 2 Sr and 2 N, and a corner with 1 Sr. Through its 9 O, Sr2 shares edges with 2 Sr and 1 N, and corners with 1 Sr and 1 N. Through its 3 O, N1 shares an edge with 1 Sr, and a corner with 1 Sr. Through its 3 O, N2 shares edges with 2 Sr. That count leaves out C.", "No moments survive from a start with parallel spins.", "The band gap is direct, at the zone-boundary point k = (0.5, 0, −0.5). Here k is in the reciprocal axes of the conventional cell."]}, "run_times": {"relaxation_and_ground_state": ["The learned potential PET-MAD, first guess at the structure, which DFT may not use (66 atoms): 2.2 min on 4 vCPUs (AMD EPYC).", "r²SCAN+rVV10 single point, 3 runs (66 atoms): from 20 s (18 k-points, spin-polarised) to 35 s (72 k-points) on 16 vCPUs (AMD EPYC), summing to 79 s.", "r²SCAN+rVV10 relaxation, 3 runs (66 atoms): from 9 s (12 k-points, 2 steps) to 67 s (18 k-points, 16 steps) on 16 vCPUs (AMD EPYC), summing to 2.1 min.", "r²SCAN+rVV10 single point with band energies, 3 runs (66 atoms, 18 k-points): from 16 s (bands at 15 k-points) to 42 s (bands at 96 k-points) on 16 vCPUs (AMD EPYC), summing to 87 s.", "Together these used 86 vCPU-minutes."]}}